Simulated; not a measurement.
{"material": "HfO2 with Ba on 3.12% of the cation sites and W on 3.12% of the cation sites, stress-free", "series": ["Fluorite oxides with 1 Ba on cation sites and 1 W on cation sites, in a cell of 32 formula units, stress-free: the host changes", "HfO2 with 1 X on cation sites and 1 W on cation sites, in a cell of 32 formula units, stress-free: the element X changes", "HfO2 with n Ba on cation sites and n W on cation sites, in a cell of 32 formula units, stress-free: the number n changes"], "method": "Plane-wave PAW DFT in our DFT code, with static nuclei, in a neutral periodic cell of 32 formula units, Hf30BaWO64. Structures were searched with the learned potential PET-MAD, which also proposed the steps, and relaxed on r²SCAN+rVV10's forces at the k-point (¼, ¼, ¼). Values in r²SCAN, PBEsol and LDA are each relaxed again in that functional, on its own lattice, and HSE06's are single points on the r²SCAN+rVV10 structures. Energies, gaps and charges are taken on four k-points that include Γ, after a search for lower electronic states, which also tries spin in the main method, and in the others if the gap is narrow. A gap is between the last filled and the first empty level there, a defect's included. The smooth cutoff is centred at 570 eV, or 510 eV in HSE06. The cell's edges are free and its angles held. The polar phase's long axis is a, its polar and spacer layers alternate along b, and its polar axis is c. Space groups are those of the pure oxides. The starting state was tested for a plateau by relaxing its atoms further, towards 0.001 eV/Å, and then its cell if they moved, and any fall of over 0.5 meV per formula unit was kept. The reversed states and any minimum on a route weren't tested so. The cations are in one fixed quasi-random arrangement. Coordinations are Hoppe's effective ones, with their weighted bond lengths. The dopants' and vacancies' sites aren't searched again in the reversed state, so it can differ in energy. Uniform reversal is a climbing elastic band on which the rows of anions along c are held in step, as is the ions' net shift along a and b. The atoms are otherwise free. A barrier is its top over the starting state. That top wasn't tested for a second unstable direction, so a lower way may lie beside it. The polarisation is half the charge that a reversal moves along c, by Berry phases. Those phases, and the images' and the reversed state's energies, are at (¼, ¼, ¼). The steepest slope is the field along c at which the band's own path would run downhill throughout. Nothing is relaxed in a field, so it only estimates the intrinsic coercive field. Real films switch by nuclei and moving walls, at lower fields. The free path holds no atoms, and its barrier depends on the cell's size. It was searched with PET-MAD, on which its way between the saddles rests. The other methods have only the saddle that is highest in the main one.", "known_errors": ["The checks against measurements give mean differences, for r²SCAN+rVV10 unless another method is named. Our marks were set beforehand. A value's is in brackets, and changes between compositions or stresses have to be within 50% of their size, with 80% going the right way.", "The polarisation by the tetragonal route, against spontaneous ones inferred from Y-doped HfO2 films: 12% off on 3 values (mark 20%). This met our marks.", "That polarisation, against √3 times the remanent one of (111) HfO2 films with Ce, Y or Zr: 2.1 times as large on 5 values (mark 20%); the changes are 46% off; 2 of 2 go the right way. This missed our marks. A remanent value counts only the part of a film that is polar and switches.", "The steepest slope of a uniform reversal's energy against its polarisation, on the route where it's least, against the coercive fields along c of (111) HfO2 films with Ce, Y or Zr: 7.7 times as large on 5 values (mark 50%). This missed our marks. Films switch by nuclei and moving walls.", "Barriers have no measured values. Other dopants weren't checked, nor the effects of vacancies or strain.", "VASP's r²SCAN+rVV10 differs by 4% on 22 barriers (of 74 meV per formula unit on average).", "In undoped crystals, on 24 barriers (of 106 meV per formula unit on average), the differences from the RPA are 5% for r²SCAN+rVV10, 7% for r²SCAN, 5% for PBEsol, 9% for LDA and 12% for HSE06.", "The free path is searched twice, the second time harder, and the lower sound one is kept. ", "Our DFT code warns that the Berry phases' mesh is coarse, but 2×2×4 k-points changed 15 polarisations by 0.3% at most.", "Another quasi-random arrangement of the dopants changed 48 uniform barriers by 11% on average, and 37 meV per formula unit at most."], "starting_state": {"r²SCAN+rVV10": {"a_b_c_A": [5.255, 5.045, 5.071], "volume_per_cation_site_A3": 33.61, "by_element": {"Ba": {"coordination": 6.9, "bond_A": 2.481, "bader_charge_e": 1.53}, "Hf": {"coordination": 6.6, "bond_A": 2.13, "bader_charge_e": 2.73}, "W": {"coordination": 6.2, "bond_A": 1.973, "bader_charge_e": 3.13}, "O": {"coordination": 3.3, "bond_A": 2.122, "bader_charge_e": -1.35}}, "mean_anion_shifts_from_fluorite_A": {"tetragonal_along_a": 0.356, "polar_along_c": 0.283, "antipolar_along_c": 0.285}}, "gap_eV": {"r²SCAN+rVV10": 2.53, "HSE06": 3.56}}, "uniform_reversal": {"by the tetragonal structure": {"motion": "The threefold oxygens go back through their fluorite sites, and the same layers end polar.", "barrier_meV_per_formula_unit": {"r²SCAN+rVV10": 60.5, "r²SCAN": 61.0, "PBEsol": 56.8, "LDA": 64.1, "HSE06": 51.6}, "polarisation_uC_per_cm2": {"r²SCAN+rVV10": 52.6, "r²SCAN": 49.7, "PBEsol": 52.7, "LDA": 55.8}, "steepest_slope_as_a_field_there_and_back_MV_per_cm": {"r²SCAN+rVV10": [11.3, 15.4], "r²SCAN": [10.6, 10.8], "PBEsol": [11.4, 14.6], "LDA": [16.7, 17.5]}, "reversed_state's_energy_meV_per_formula_unit": {"r²SCAN+rVV10": -11.8, "r²SCAN": -11.3, "PBEsol": -10.4, "LDA": -11.0}, "r²SCAN+rVV10": {"tetragonal_minimum": "a distorted one, in which only 47% of the Hf and Zr that could have eight bonds keep them", "anions'_mean_travel_against_the_cations_A": 0.569, "effective_charge_of_an_anion_over_that_travel_e": -1.94, "images": {"charge_switched_uC_per_cm2": [0.0, 8.2, 16.9, 24.9, 33.0, 40.0, 46.6, 55.6, 66.0, 77.0, 87.1, 96.3, 105.2], "energy_meV_per_formula_unit": [0.0, 10.1, 29.7, 46.4, 52.8, 48.1, 42.1, 51.5, 60.5, 53.8, 30.6, 1.9, -11.8], "largest_force_left_eV_per_A": 0.04}}, "top": {"r²SCAN+rVV10": {"a_b_c_A": [5.248, 5.091, 5.073], "volume_per_cation_site_A3": 33.89, "by_element": {"Ba": {"coordination": 7.9, "bond_A": 2.531, "bader_charge_e": 1.54}, "Hf": {"coordination": 6.3, "bond_A": 2.123, "bader_charge_e": 2.73}, "W": {"coordination": 4.6, "bond_A": 1.854, "bader_charge_e": 3.1}, "O": {"coordination": 3.0, "bond_A": 2.11, "bader_charge_e": -1.35}}, "mean_anion_shifts_from_fluorite_A": {"tetragonal_along_a": 0.301, "polar_along_c": -0.067, "antipolar_along_c": -0.071}}, "gap_eV": {"r²SCAN+rVV10": 3.24, "HSE06": 4.29}}}, "with the layers changing roles": {"motion": "The spacer layers turn polar as the polar ones turn into spacers. Halfway is the Pbcn structure, or the tetragonal one where the antipolar shift vanishes.", "barrier_meV_per_formula_unit": {"r²SCAN+rVV10": 64.3, "r²SCAN": 40.4, "PBEsol": 60.8, "HSE06": 28.8}, "HSE06_along_the_band": {"about": "The r²SCAN+rVV10 top is image 9, where the start is 0. HSE06 was run on each inner image whose r²SCAN+rVV10 energy over the start is positive and exceeds 80% of HSE06's at that top, and its highest counts as its top. Its own path wasn't relaxed.", "energy_by_image_meV_per_formula_unit": {"2": 11.0, "3": 12.8, "4": 2.8, "5": -11.1, "6": -22.0, "7": -9.5, "8": 11.0, "9": 28.3, "10": 28.8}}, "another_way": "In r²SCAN+rVV10 this band keeps an antipolar shift halfway, as the Pbcn structure does. A second band to the same state, begun by the tetragonal structure, didn't settle on a saddle. Its highest image lies at 64.3 meV per formula unit.", "polarisation_uC_per_cm2": {"r²SCAN+rVV10": 52.9, "r²SCAN": 50.1, "PBEsol": 53.0, "LDA": 56.0}, "steepest_slope_as_a_field_there_and_back_MV_per_cm": {"r²SCAN+rVV10": [10.2, 11.8], "r²SCAN": [15.1, 8.8], "PBEsol": [12.8, 11.3]}, "reversed_state's_energy_meV_per_formula_unit": {"r²SCAN+rVV10": 0.9, "r²SCAN": 1.9, "PBEsol": 0.9, "LDA": -0.2}, "no_field": "In LDA the band takes another way, or is too irregular for one.", "antipolar_shift_near_halfway_A": {"r²SCAN+rVV10": 0.39, "r²SCAN": 0.4, "PBEsol": 0.36, "LDA": 0.03}, "r²SCAN+rVV10": {"anions'_mean_travel_against_the_cations_A": 0.572, "effective_charge_of_an_anion_over_that_travel_e": -1.94, "images": {"charge_switched_uC_per_cm2": [0.0, 9.9, 20.4, 30.7, 39.8, 47.1, 51.8, 53.8, 58.4, 66.0, 80.0, 94.3, 105.8], "energy_meV_per_formula_unit": [0.0, 11.8, 32.8, 47.9, 50.8, 48.5, 46.6, 50.2, 59.2, 64.3, 51.2, 17.4, 0.9], "largest_force_left_eV_per_A": 0.07}}, "top": {"r²SCAN+rVV10": {"a_b_c_A": [5.493, 5.024, 5.119], "volume_per_cation_site_A3": 35.32, "by_element": {"Ba": {"coordination": 6.9, "bond_A": 2.506, "bader_charge_e": 1.54}, "Hf": {"coordination": 5.8, "bond_A": 2.092, "bader_charge_e": 2.73}, "W": {"coordination": 5.4, "bond_A": 1.904, "bader_charge_e": 3.16}, "O": {"coordination": 2.8, "bond_A": 2.084, "bader_charge_e": -1.35}}, "mean_anion_shifts_from_fluorite_A": {"tetragonal_along_a": 0.45, "polar_along_c": -0.082, "antipolar_along_c": 0.288}}, "gap_eV": {"r²SCAN+rVV10": 3.22, "HSE06": 4.28}}}, "across the cation planes": {"motion": "The threefold oxygens go on through a plane of cations, by the Pbcm structure. That moves charge the opposite way to the other two routes.", "barrier_meV_per_formula_unit": {"r²SCAN+rVV10": 150.0, "r²SCAN": 162.0, "PBEsol": 149.6, "LDA": 146.5, "HSE06": 177.5}, "polarisation_uC_per_cm2": {"r²SCAN+rVV10": 68.0, "r²SCAN": 70.0, "PBEsol": 68.0, "LDA": 67.1}, "steepest_slope_as_a_field_there_and_back_MV_per_cm": {"r²SCAN+rVV10": [17.3, 19.3], "r²SCAN": [18.1, 20.0], "PBEsol": [17.4, 20.1], "LDA": [17.6, 20.9]}, "reversed_state's_energy_meV_per_formula_unit": {"r²SCAN+rVV10": 1.0, "r²SCAN": 2.1, "PBEsol": 1.0, "LDA": 0.0}, "r²SCAN+rVV10": {"anions'_mean_travel_against_the_cations_A": 0.696, "effective_charge_of_an_anion_over_that_travel_e": -2.05, "images": {"charge_switched_uC_per_cm2": [0.0, 7.6, 18.4, 33.4, 52.2, 73.0, 89.5, 104.9, 117.6, 128.2, 135.9], "energy_meV_per_formula_unit": [0.0, 9.6, 44.3, 93.3, 134.6, 149.8, 137.6, 94.9, 44.3, 10.7, 1.0], "largest_force_left_eV_per_A": 0.07}}, "top": {"r²SCAN+rVV10": {"a_b_c_A": [5.265, 4.972, 5.031], "volume_per_cation_site_A3": 32.93, "by_element": {"Ba": {"coordination": 7.2, "bond_A": 2.531, "bader_charge_e": 1.52}, "Hf": {"coordination": 6.3, "bond_A": 2.121, "bader_charge_e": 2.71}, "W": {"coordination": 5.7, "bond_A": 1.927, "bader_charge_e": 3.11}, "O": {"coordination": 3.0, "bond_A": 2.103, "bader_charge_e": -1.34}}, "mean_anion_shifts_from_fluorite_A": {"tetragonal_along_a": 0.37, "polar_along_c": 0.651, "antipolar_along_c": 0.65}}, "gap_eV": {"r²SCAN+rVV10": 2.55, "HSE06": 3.57}}}}, "easiest_uniform_route": {"r²SCAN+rVV10": "by the tetragonal structure", "r²SCAN": "with the layers changing roles", "PBEsol": "by the tetragonal structure", "HSE06": "with the layers changing roles"}, "lowest_free_path_found": {"search": "PET-MAD relaxed 14 paths, towards 3 reversed states. The one that was kept, by its r²SCAN+rVV10 top, began as the route by the tetragonal structure, taken as a moving front. It has 2 high summits in PET-MAD, of which r²SCAN+rVV10 refined 1.", "barrier_meV_per_formula_unit": {"r²SCAN+rVV10": 45.3, "r²SCAN": 42.8, "PBEsol": 41.6, "LDA": 42.2}, "r²SCAN+rVV10": {"barrier_eV_per_cell": 1.45, "barrier_over_the_lowest_uniform_one": 0.75, "rows_of_oxygen_at_the_top": {"under a fifth of the way": 0, "on their way": 8, "over four fifths of the way": 0}}, "top": {"r²SCAN+rVV10": {"a_b_c_A": [5.213, 5.098, 5.082], "volume_per_cation_site_A3": 33.77, "by_element": {"Ba": {"coordination": 7.9, "bond_A": 2.533, "bader_charge_e": 1.53}, "Hf": {"coordination": 6.5, "bond_A": 2.131, "bader_charge_e": 2.73}, "W": {"coordination": 4.3, "bond_A": 1.825, "bader_charge_e": 3.08}, "O": {"coordination": 3.1, "bond_A": 2.117, "bader_charge_e": -1.35}}, "mean_anion_shifts_from_fluorite_A": {"tetragonal_along_a": 0.274, "polar_along_c": 0.004, "antipolar_along_c": -0.006}}, "gap_eV": {"r²SCAN+rVV10": 3.25, "HSE06": 4.32}}}, "changes": {"from": "HfO2, stress-free", "the barrier to uniform reversal by the tetragonal structure, in meV per formula unit": {"r²SCAN+rVV10": -25.1, "r²SCAN": -23.6, "PBEsol": -23.0, "LDA": -14.8, "HSE06": -28.6, "methods_agree_on_the_sign": "yes"}, "the barrier to uniform reversal with the layers changing roles, in meV per formula unit": {"r²SCAN": -25.1, "HSE06": -23.2, "methods_agree_on_the_sign": "yes among these, but there is no value in LDA"}, "the barrier to uniform reversal across the cation planes, in meV per formula unit": {"r²SCAN+rVV10": -17.7, "r²SCAN": -20.0, "PBEsol": -20.9, "LDA": -19.7, "HSE06": -22.6, "methods_agree_on_the_sign": "yes"}, "the barrier on the lowest free path found, in meV per formula unit": {"r²SCAN+rVV10": -15.6, "r²SCAN": -22.6, "PBEsol": -18.4, "LDA": -17.5, "methods_agree_on_the_sign": "yes", "note": "The two paths lead to different reversed states, by different routes, which the methods can rank differently."}, "the polarisation that reverses by the tetragonal structure, in μC/cm²": {"r²SCAN+rVV10": -1.3, "r²SCAN": -2.5, "PBEsol": -1.7, "LDA": -1.1, "methods_agree_on_the_sign": "yes"}, "the polarisation that reverses across the cation planes, in μC/cm²": {"r²SCAN+rVV10": -0.2, "r²SCAN": 0.7, "PBEsol": 0.3, "LDA": -0.3, "methods_agree_on_the_sign": "too close to tell"}}, "r²SCAN+rVV10_structure_at_the_top_by_the_tetragonal_structure": {"cell_A": [[10.496, 0.0, 0.0], [0.0, 10.183, 0.0], [0.0, 0.0, 10.146]], "fractional_positions": {"Ba": "0.0024 0.9910 0.0137", "Hf": "0.9973 0.0057 0.5160; 0.9828 0.2474 0.2692; 0.9924 0.2565 0.7779; 0.0000 0.4941 0.0314; 0.9909 0.5116 0.5355; 0.0070 0.7518 0.2742; 0.0131 0.7420 0.7802; 0.2683 0.0080 0.2708; 0.2638 0.0106 0.7761; 0.2435 0.2476 0.0244; 0.2386 0.2379 0.5276; 0.2568 0.4858 0.7671; 0.2589 0.7517 0.0129; 0.2302 0.7524 0.5255; 0.4996 0.0054 0.0232; 0.4966 0.0035 0.5261; 0.5181 0.2426 0.2760; 0.5101 0.2504 0.7748; 0.5061 0.5009 0.0157; 0.5059 0.4973 0.5236; 0.5077 0.7531 0.2696; 0.4866 0.7465 0.7615; 0.7563 0.9938 0.2713; 0.7510 0.9993 0.7681; 0.7444 0.2471 0.0263; 0.7553 0.2495 0.5292; 0.7583 0.5098 0.2752; 0.7533 0.5097 0.7813; 0.7366 0.7582 0.0088; 0.7415 0.7515 0.5293", "W": "0.2742 0.4973 0.2746", "O": "0.1603 0.1181 0.1503; 0.0990 0.1501 0.3989; 0.1558 0.0919 0.6274; 0.1286 0.1494 0.8714; 0.0880 0.3475 0.1384; 0.1826 0.3992 0.3890; 0.1010 0.3620 0.6422; 0.1523 0.3935 0.9049; 0.1702 0.5843 0.1644; 0.0899 0.6402 0.4186; 0.1444 0.6137 0.6617; 0.0957 0.6393 0.9285; 0.1213 0.8221 0.1370; 0.1623 0.8872 0.3866; 0.0743 0.8455 0.6155; 0.1615 0.8638 0.8600; 0.4016 0.1429 0.1501; 0.3578 0.1397 0.4011; 0.3983 0.1304 0.6534; 0.3613 0.1227 0.9075; 0.3399 0.3981 0.1335; 0.4255 0.4020 0.3632; 0.3502 0.3806 0.6240; 0.4026 0.3773 0.8848; 0.4101 0.6416 0.1277; 0.3373 0.6383 0.3715; 0.3938 0.6326 0.6225; 0.3485 0.6240 0.8772; 0.3517 0.8960 0.1281; 0.4150 0.8899 0.3798; 0.3411 0.8826 0.6328; 0.3997 0.8741 0.8873; 0.6422 0.1159 0.1498; 0.6054 0.1142 0.4012; 0.6471 0.1244 0.6493; 0.6017 0.1381 0.9051; 0.5897 0.3619 0.1304; 0.6681 0.3634 0.3863; 0.5991 0.3660 0.6355; 0.6505 0.3821 0.8907; 0.6588 0.6141 0.1344; 0.5950 0.6157 0.3858; 0.6428 0.6168 0.6416; 0.5977 0.6340 0.8862; 0.5978 0.8687 0.1397; 0.6586 0.8596 0.3870; 0.5913 0.8695 0.6430; 0.6397 0.8938 0.8978; 0.8741 0.1321 0.1564; 0.8481 0.1257 0.4020; 0.9069 0.1394 0.6425; 0.8428 0.1361 0.8823; 0.8397 0.3754 0.1511; 0.9179 0.3805 0.4039; 0.8480 0.3860 0.6521; 0.9000 0.3749 0.9037; 0.9209 0.6027 0.1793; 0.8446 0.6261 0.4165; 0.8907 0.6343 0.6626; 0.8472 0.6123 0.9221; 0.8404 0.8520 0.1439; 0.9155 0.8956 0.3675; 0.8311 0.9075 0.6057; 0.8714 0.8534 0.8543"}}, "notes_on_the_results": {"doubts": ["In LDA the band with the layers changing roles settled on another way than in r²SCAN+rVV10, so its top (63.0 meV per formula unit) isn't counted as this route's barrier."]}, "run_times": ["tighter r²SCAN+rVV10 relaxations of the phases in our DFT code, 15 runs (96 atoms): 68 to 153 s each on 8 vCPUs (AMD EPYC 9755, Intel Xeon 6975P-C, Intel Xeon Platinum 8488C).", "one route's r²SCAN+rVV10 relaxations and elastic bands in our DFT code, with starts and steps from PET-MAD, 5 runs (96 atoms): 1,022 to 1,702 s each on 8 vCPUs (AMD EPYC 9755).", "a search for paths with PET-MAD, and its r²SCAN+rVV10 saddles in our DFT code, 2 runs (96 atoms): 1,458 to 2,443 s each on 16 vCPUs (AMD EPYC 9755).", "r²SCAN+rVV10 single points in our DFT code, with a search for lower electronic states and Bader charges (96 atoms): 2,752 s on 8 vCPUs (AMD EPYC 9755).", "the phases, bands and saddle relaxed again in r²SCAN, in our DFT code, with steps from PET-MAD (96 atoms): 3,849 s on 8 vCPUs (AMD EPYC 9755).", "tighter r²SCAN relaxations of the phases in our DFT code (96 atoms): 373 s on 8 vCPUs (AMD EPYC 9755).", "r²SCAN single points in our DFT code, with a search for lower electronic states (96 atoms): 1,236 s on 8 vCPUs (AMD EPYC 9755).", "the phases, bands and saddle relaxed again in PBEsol, in our DFT code, with steps from PET-MAD (96 atoms): 1,870 s on 8 vCPUs (AMD EPYC 9755).", "tighter PBEsol relaxations of the phases in our DFT code (96 atoms): 349 s on 8 vCPUs (AMD EPYC 9755).", "PBEsol single points in our DFT code, with a search for lower electronic states (96 atoms): 249 s on 8 vCPUs (AMD EPYC 9755).", "the phases, bands and saddle relaxed again in LDA, in our DFT code, with steps from PET-MAD (96 atoms): 5,595 s on 8 vCPUs (AMD EPYC 9755).", "tighter LDA relaxations of the phases in our DFT code (96 atoms): 224 s on 8 vCPUs (AMD EPYC 9755).", "LDA single points in our DFT code, with a search for lower electronic states (96 atoms): 273 s on 8 vCPUs (AMD EPYC 9755).", "HSE06 single points in our DFT code, with a search for lower electronic states, 2 runs (96 atoms): 84 to 90 s each on one H100.", "r²SCAN+rVV10 single points in our DFT code, with a search for lower electronic states and Berry phases (96 atoms): 3,030 s on 8 vCPUs (AMD EPYC 9755).", "r²SCAN single points in our DFT code, with a search for lower electronic states and Berry phases (96 atoms): 3,408 s on 8 vCPUs (AMD EPYC 9755).", "PBEsol single points in our DFT code, with a search for lower electronic states and Berry phases (96 atoms): 883 s on 8 vCPUs (AMD EPYC 9755).", "LDA single points in our DFT code, with a search for lower electronic states and Berry phases (96 atoms): 817 s on 8 vCPUs (AMD EPYC 9755).", "r²SCAN+rVV10 single points in our DFT code, with a search for lower electronic states, 3 runs (96 atoms): 322 to 445 s each on 8 vCPUs (AMD EPYC 9755)."]}